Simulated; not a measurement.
{"formula": "Fe4Pd4Pt", "space_group": "I4/mmm", "property": "Bader charges", "method": {"name": "r²SCAN, with Bader's analysis of the density", "program": "our DFT code", "known_error": "In our tests on over 100 crystals, our DFT code's and VASP's mean charges of an element differed by 0.01 e in the median, and by about 0.3 e at most, in perchlorates, where our DFT code's match a calculation with all the electrons."}, "notes": ["A Bader charge is not an oxidation state: in a salt it's usually smaller, and in an alloy it also counts how the atoms share the space.", "Our own script averages the atoms' charges, and gives any maximum of the density on a bond between two like atoms of a non-metal or metalloid to those atoms.", "Electrons between the atoms, as in an electride, count as an atom's unless the density has a maximum there.", "The values leave out spin–orbit coupling.", "The remaining notes are on the crystal's structure and ground state.", "r²SCAN puts the magnetic metals Cr, Fe and Co too low in energy beside many of their compounds, so one that has been made can seem unstable, most of all where that element is among its competing phases.", "r²SCAN can give a metal moments that are too large, or that the real one lacks, and can choose the wrong order."], "values": {"mean_charges_e": {"Fe": 0.52, "Pd": -0.37, "Pt": -0.62}, "mean_basin_volumes_Å3": {"Fe": 11.4, "Pd": 15.5, "Pt": 17.9}}, "structure": {"cell": {"a": 7.912, "c": 4.01}, "sites": [["Fe", "8i", 0.3375, 0, 0], ["Pd", "8h", 0.3291, 0.3291, 0], ["Pt", "2a", 0, 0, 0]], "relaxed_in": "r²SCAN", "starting_structure": "a calculated one from the Alexandria database"}, "ground_state": {"method": "r²SCAN", "program": "our DFT code", "energy_above_hull_meV_per_atom": 65, "magnetic_order": "ferromagnetic"}, "run_times": {"this_property": ["Our DFT code, r²SCAN single point with Bader charges (9 atoms, 768 k-points, spin-polarised): 4.1 min on 4 vCPUs (Intel Xeon)."]}}